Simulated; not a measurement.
{"material": "amorphous Hf₄₈Al₂₈Si₂₄ oxide", "nominal_atomic_percent": {"Al": 9.79, "Hf": 16.78, "O": 65.03, "Si": 8.39}, "how_its_cells_were_made": "The learned potential PET-MAD-S 1.6 cooled 6 melts of about 102 atoms (starting temperature 4000 to 4500 K) at 88 to 99 K/ps, with its pressure corrected to DFT's, to 45% of their starting temperature, and then to 300 K in a few ps. VASP, in r²SCAN+rVV10 without spin, then relaxed each glass's atoms and volume at 0 K. Springs kept the hot anions from pairing. So fast a quench leaves more disorder than a real glass has, and the composition may really crystallise or unmix.", "cell": "Number 6 of 6. One cell's values scatter about the glass's.", "atoms_in_the_cell": {"Al": 10, "Hf": 17, "O": 67, "Si": 9}, "structure": {"method": "A learned potential's quench, last relaxed in r²SCAN+rVV10 by our DFT code.", "cubic_cell_side_angstrom": 10.724, "positions_angstrom": {"Al": [[10.02, 3.14, 5.64], [6.72, 3.19, 2.87], [3.13, 9.86, 6.03], [5.34, 10.15, 7.83], [2.14, 0.6, 9.0], [9.31, 4.32, 2.52], [8.12, 2.33, 0.67], [5.0, 0.94, 4.58], [5.93, 8.01, 6.53], [8.51, 9.71, 7.36]], "Hf": [[1.8, 9.84, 0.63], [0.8, 8.8, 4.37], [6.37, 6.17, 3.7], [10.3, 7.6, 1.59], [4.41, 2.16, 7.97], [4.32, 1.68, 1.02], [3.9, 3.9, 4.45], [7.54, 1.56, 5.87], [2.96, 4.02, 10.21], [9.9, 6.64, 6.68], [6.89, 4.78, 6.77], [1.91, 1.35, 3.68], [4.05, 9.2, 2.87], [8.06, 5.13, 10.12], [1.81, 3.61, 7.03], [0.93, 5.21, 4.19], [7.81, 9.25, 3.92]], "O": [[0.18, 1.42, 2.57], [3.88, 4.56, 8.24], [5.6, 10.14, 3.74], [9.36, 9.73, 8.9], [9.07, 4.0, 0.77], [3.75, 2.9, 6.22], [4.58, 9.07, 6.55], [10.42, 9.46, 0.58], [2.39, 2.42, 8.65], [8.0, 10.3, 5.6], [9.53, 8.51, 6.48], [0.6, 0.57, 9.94], [6.63, 5.77, 0.71], [8.52, 2.5, 2.51], [10.44, 5.79, 2.57], [9.61, 5.66, 8.81], [0.49, 2.28, 6.64], [7.66, 4.73, 3.15], [3.57, 5.6, 0.59], [6.94, 5.36, 8.6], [3.33, 0.5, 4.96], [3.06, 0.53, 10.53], [5.3, 6.43, 6.97], [4.56, 2.8, 10.01], [0.83, 10.71, 4.63], [4.06, 2.14, 3.31], [8.8, 0.84, 0.09], [5.09, 4.6, 2.71], [3.4, 0.34, 7.69], [1.29, 8.45, 2.32], [2.73, 0.03, 2.3], [0.5, 6.92, 5.13], [8.39, 3.41, 6.27], [5.65, 4.85, 5.11], [6.23, 8.38, 0.28], [9.66, 8.45, 3.46], [8.48, 0.03, 2.87], [10.19, 3.86, 4.0], [8.2, 1.0, 7.76], [5.91, 0.88, 8.93], [6.55, 7.79, 4.9], [6.35, 2.43, 1.33], [9.31, 1.64, 4.78], [1.91, 3.32, 4.55], [2.93, 5.37, 6.0], [3.09, 7.12, 8.1], [1.72, 9.02, 6.69], [6.86, 9.06, 7.6], [2.78, 5.35, 3.2], [8.66, 7.12, 0.31], [2.9, 8.76, 4.42], [5.62, 0.77, 6.33], [6.38, 2.87, 7.53], [0.6, 6.62, 0.08], [7.36, 7.62, 2.51], [1.92, 9.29, 9.29], [1.34, 4.75, 9.01], [0.2, 4.74, 6.22], [2.7, 2.94, 1.09], [5.19, 10.53, 1.1], [4.68, 7.07, 2.72], [8.17, 6.04, 5.97], [0.62, 7.21, 8.21], [3.56, 8.68, 0.84], [7.68, 2.95, 9.73], [4.7, 9.34, 9.23], [6.35, 2.23, 4.32]], "Si": [[7.15, 7.28, 0.93], [4.92, 9.3, 0.05], [0.39, 6.02, 9.36], [9.42, 1.29, 3.19], [3.96, 5.7, 2.11], [3.8, 5.91, 7.31], [1.91, 8.23, 8.08], [7.16, 1.88, 8.65], [9.86, 10.55, 10.16]]}}, "density": {"method": "The volume that VASP's r²SCAN+rVV10 gave after the learned potential's quench.", "known_error": "It was 4% from the measured density (root mean square) in 45 oxide glasses and dense films.", "g_per_cm3": 6.23}, "thermal_conductivity": {"method": "Calculated by the harmonic theory of Allen and Feldman, in r²SCAN+rVV10 without spin, by our plane-wave PAW DFT code. That relaxed the cell's atoms again at its volume, to 0.003 eV/Å, and found its force constants by perturbation theory, at 500 eV and Γ. They were interpolated to 4×4×4 wavevectors, with the long-ranged forces of the Born charges. A mode's diffusivity sums its couplings to the others by the heat flux, and we gave that sum's delta function a Gaussian's standard deviation of 1.3 meV, which is four spacings of the lower half of the modes. The modes have Bose–Einstein statistics, and the structure is frozen at every temperature. Anharmonicity, the long free paths of sound waves, any electrons' heat and a film's interfaces are left out.", "known_error": "It usually reads low, and it failed its check on films. For about 55 bulk oxide glasses at room temperature, it gave a median 0.8 of the measured value, and 0.65 to 1.1 for eight in ten. About a quarter of those were measured as diffusivities, which we multiplied by our own heat capacities. For 19 oxide and nitride films the median was 0.8 too, but that range was 0.5 to 1.6, and it predicted the changes between one laboratory's films no better than assuming none. In–Zn and In–Ga–Zn oxides read 0.45 to 0.75, and no oxide of Hf or Zr could be checked. Other temperatures are nearly unchecked, and the cold values can be much lower still, as Si₃N₄'s was at 100 K.", "cautions": ["Some of these results are doubtful; see the notes after them."], "at_300_k_w_per_m_k": 0.775, "along_x_y_and_z_at_300_k_w_per_m_k": [0.773, 0.795, 0.756], "by_temperature_w_per_m_k": {"100 K": 0.35, "150 K": 0.502, "200 K": 0.621, "250 K": 0.709, "300 K": 0.775, "400 K": 0.859, "500 K": 0.909, "600 K": 0.939}, "notes_on_the_results": {"cautions": ["In this cell, some interpolated modes away from Γ are imaginary, and are left out.", "In this cell, halving or doubling the Gaussian changes the value at 100 K by 11%."]}}, "dielectric_response": {"method": "Perturbation theory in r²SCAN+rVV10 by our DFT code, on a shifted 2×2×2 mesh, with the ions' part from the harmonic modes at Γ. One soft mode can dominate that part in a cell.", "known_error": "These weren't themselves checked against measurements. In 356 oxide cells both constants were a median 2% above those of a method in VASP, whose static constant erred by about 25% against measured oxides. That one was 1.6 to 1.8 times too high for five of nine films with much La or Zr, and only 0.4 to 0.6 of the four highest measured constants, those of Nb₂O₅, SrTa₂O₆, LaLuO₃ and a bismuth borate.", "electronic_dielectric_constant": 3.43, "static_dielectric_constant": 13.5, "mean_born_charges_e": {"Al": 2.96, "Hf": 4.72, "O": -2.1, "Si": 3.44}}, "run_times": ["r²SCAN+rVV10 relaxation, perturbation theory with a field and Allen–Feldman sums in our DFT code (103 atoms): 594 s on 16 vCPUs (AMD EPYC)."]}